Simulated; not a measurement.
{"formula": "Mg2SbN3", "space_group": "Cmc2_1", "property": "large polarons", "method": {"name": "r²SCAN, by Fröhlich's model and Feynman's solution of it, from the band masses, the Born charges and the vibrations at Γ", "program": "dft", "known_error": "In our tests on six simple semiconductors and halides, the electrons' coupling lay within 20% of the value that follows from measurements in five (listed by Devreese, arXiv:cond-mat/0004497) and was half of it in CuCl (whose measured phonon we took from memory), and holes, edges of d or f bands and compounds of Pb, Bi or Po weren't tested."}, "notes": ["Spin–orbit coupling is left out. Where an edge is made of the levels of Sb, other than s levels, it can change that carrier's mass severalfold, and the other values change with the mass.", "Masses are in electron masses, at the polar phonons' energy from each band edge, and α is the Fröhlich coupling. The model leaves out short-range forces, which can trap a carrier whatever its α.", "Here k is in the reciprocal vectors of the cell that is given.", "The remaining notes are on the crystal's structure and ground state.", "The gap in r²SCAN is typically 20 to 30% too narrow, by our tests."], "structure": {"cell": {"a": 10.256, "b": 5.897, "c": 5.357}, "sites": [["Mg", "8b", 0.1703, 0.1622, 0], ["Sb", "4a", 0, 0.3245, 0.4942], ["N", "4a", 0, 0.347, 0.8752], ["N", "8b", 0.1605, 0.1745, 0.3894]], "relaxed_in": "r²SCAN", "starting_structure": "a calculated one from the Materials Project"}, "values": {"electron_frohlich_coupling": 0.552, "electron_polaron_binding_meV": 46, "electron_polaron_mass_m_e": 0.28, "hole_frohlich_coupling": 1.37, "hole_polaron_binding_meV": 117, "hole_polaron_mass_m_e": 1.8, "mean_longitudinal_polar_phonon_meV": 83}, "ground_state": {"method": "r²SCAN", "program": "dft", "energy_above_hull_meV_per_atom": 0, "magnetic_order": "none"}, "notes_on_the_results": {"notes": ["ε∞ is 4.99 and ε₀ is 8.92, and 1/ε∞ − 1/ε₀, as a mean over directions, is 0.0878. The longitudinal polar modes that screen most lie between 70 and 98 meV.", "Electrons, at Γ: the conductivity mass is 0.25, and α uses ⟨√m⟩² = 0.24. Summed over the polar modes, α is 0.55, and with a mean phonon of 83 meV the length √(ħ/2mω) is 13.8 Å. The polaron is bound by 46.3 meV, and its mass is 0.28.", "Holes, at Γ: the conductivity mass is 1.2, and α uses ⟨√m⟩² = 1.5. Summed over the polar modes, α is 1.37, and with a mean phonon of 84 meV the length √(ħ/2mω) is 5.5 Å. That is only a few atomic spacings, so the model's values are rough. The polaron is bound by 117 meV, and its mass is 1.8. With the band's anisotropy, the coupling adds to the polaron's mass, to first order, as α = 2.28 would in a round band. By direction and band, the masses run from about 0.20 to 5.1 or more, so one mass stands for them only roughly. The band is no ellipsoid, and by a rough estimate its warping could change the polaron's mass by a tenth to a fifth. Another valley at a point near k = (0, 0.02, 0.5), 0.14 eV further from the gap, is left out.", "Each band within 0.12 eV of an edge is calculated out to 0.4 Å⁻¹ from it, and interpolated smoothly between the calculated directions. The conductivity mass is from the carriers' mean squared speed in those bands, by Boltzmann's weights. Their kT is set to two fifths of the phonons' energy, so that a parabolic band's current would be carried at that energy.", "For the coupling and the range of masses, a band is taken as a parabola in each direction, which understates α and the polaron's mass where it flattens further out. Where it doesn't reach the phonons' energy, the parabola is fitted where it comes nearest to that, and is rough. In the coupling, a split-off band counts by its Boltzmann factor at 300 K, or is left out if it's over 0.04 eV away and flat in some direction. A polaron's mass is the conductivity mass times the factor that Feynman's whole solution gives for the ellipsoid that best fits its band."]}, "run_times": {"this_property": ["r²SCAN DFPT Γ-point phonons, permittivity and Born charges with their ground state (12 atoms, 96 k-points, 384-point k-mesh for the field's response in a reduced basis): 8.9 min on 16 vCPUs (AMD EPYC).", "r²SCAN single point with band energies, 4 runs (12 atoms, 72 k-points): from 10 s (bands at 14 k-points) to 26 s (bands at 56 k-points) on 4 vCPUs (Intel Xeon), summing to 79 s.", "Together these used 2.5 vCPU-hours."]}}